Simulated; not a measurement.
{"material": "amorphous SiO₂/largely crystalline HfO₂ with an oxide layer of 75% Dy and 25% Rb", "family": "dipole layers between amorphous silica and largely crystalline hafnia", "design": {"dopant": "Rb", "codopant": "Dy", "share": 75}, "added_cations_1e14_per_cm2": {"Dy": 5.44, "Rb": 1.81}, "method": "Learned potentials made this structure. NEP89 quenched the two films, and PET-MAD relaxed them, and then, with every mass set to 25 u, melted the middle of the stack at 5000 K, held it at 3200 K for 4.5 ps, cooled it to 1400 K in 9 ps and then to 100 K, and relaxed it. r²SCAN in our DFT code at 500 eV (PAW, Γ point, dipole correction) then relaxed it for up to 12 steps, towards 0.12 eV/Å. Atoms tagged 0 stayed where the potentials put them, and those tagged 2 moved as one body. The undoped stacks' and crystalline oxides' values were calculated beforehand in our DFT code, with the same PAW files. A threshold shift is the vacuum step of a blank, which is the same stack with a layer of HfO₂, less this stack's. The learned potential is poor for open 4f shells, so it melted Y in place of Dy, and only the DFT relaxation tells the two apart. There Dy is trivalent, with its 4f electrons held in the core, so their levels are left out of the gap.", "check_against_measurements": "This method missed its check: for six elements, differences between mean shifts were 0.32 V off, where 0.25 was allowed and predicting no change gives 0.44. That supports a large change's direction, and not its size. The other quantities are unchecked. Measured with Dy alone, in other stacks: about −0.25 V from a 1 nm cap, of which an unknown share reached the interface (Van Elshocht et al., Journal of Vacuum Science and Technology B 27, 209, 2009). No measured shift was compared for Rb.", "limits": "There is no silicon channel, gate metal or fixed charge, and the layer was put at the interface by hand. The potentials have no explicit long-range electrostatics. PET-MAD's energies favour large dipoles more than r²SCAN's do, so it probably exaggerates differences between layers. The slab's free faces can set its gap. The melt's height is fixed by an assumed volume for each oxide, which the added thickness mostly repeats.", "note": "This is one small glass. Its step scatters from glass to glass by 0.6 to 1.2 V, depending on the layer, so only the mean of many is a prediction. A state's shares are as our DFT code divides it among the atoms, and another division would give other shares.", "caution": "Some of these results are doubtful; see the notes after them.", "zero_of_the_shifts": "The blank only adds HfO₂ to HfO₂, which should shift nothing, yet its vacuum step lies 0.26 ± 0.05 V from that of the stack with no layer, for an unknown cause. So the zero of these shifts is unsure by about that much, and those from the blank were mostly more negative than the measured ones.", "threshold_shift_of_all_cells_V": {"mean": -0.789, "standard_error": 0.092, "cells": 127, "mean_from_the_stack_with_no_layer": -0.521}, "r2SCAN": {"vacuum_step_hafnia_less_silica_eV": -1.81, "slab_gap_eV": 3.319, "highest_filled_state_shares": {"O": 0.94, "Si": 0.01, "Hf": 0.0, "Dy": 0.05, "Rb": 0.0}, "lowest_empty_state_shares": {"O": 0.4, "Si": 0.0, "Hf": 0.6, "Dy": 0.0, "Rb": 0.0}, "threshold_shift_V": 0.534, "largest_force_left_eV_per_angstrom": 0.146, "dopants": {"Dy": {"effective_coordination_number": 5.16, "oxygen_bond_angstrom": 2.236, "share_of_its_oxygens_on_Si": 0.43, "share_of_its_oxygens_on_Hf": 0.64}, "Rb": {"effective_coordination_number": 6.37, "oxygen_bond_angstrom": 3.067, "share_of_its_oxygens_on_Si": 0.86, "share_of_its_oxygens_on_Hf": 0.14}}, "Si_O_Si_bridges": 40, "oxygens_on_one_Si": 16, "O_O_bonds": 0}, "structure_from_the_learned_potentials": {"cell_angstrom": [10.5, 10.5, 29.0], "elements": "O O O O O O Si O Si Si Si O O O O O Si Si Si O O O O O O Si Si Si O O O Si O O O O Si O O O O Si O O O O Si Si O O Si Si O O Si O O O O O Si Si Si Si O O O Si O O O Si O O Hf O O Hf Hf Hf O O O Hf O O O O Hf O O O Hf O O Hf O O O O Hf O Hf O O Hf O O O O O O Hf Hf Hf O Hf Hf O O O Hf Hf O Hf O O O Hf O Hf O O O O O O O O Hf Hf O O Hf O O Dy Dy O Dy O Dy O O Dy Rb Rb O O Dy O O", "tags": "010001100100101110101101100111011110100001101111011100001100000110101010222211121121122122122121222111221222211122111111122211121211212121222211111111111111111111", "positions_angstrom": [[2.609, 7.785, 8.073], [4.789, 7.345, 13.404], [5.663, 5.964, 8.29], [4.306, 8.141, 6.125], [8.296, 1.01, 5.962], [8.88, 8.689, 10.481], [9.858, 10.47, 12.251], [8.242, 5.737, 7.285], [5.286, 4.387, 8.224], [10.357, 2.745, 13.521], [10.488, 8.053, 6.239], [6.395, 3.799, 7.214], [3.526, 2.766, 11.499], [2.153, 3.563, 5.505], [5.259, 3.869, 9.722], [1.337, 9.738, 9.22], [2.3, 3.855, 11.658], [8.825, 5.439, 5.799], [1.208, 8.165, 8.913], [3.838, 4.085, 7.562], [4.749, 1.26, 9.892], [2.98, 5.159, 12.25], [0.274, 1.742, 5.795], [10.238, 1.169, 13.248], [6.441, 5.708, 11.97], [6.728, 1.001, 6.292], [0.624, 3.317, 6.039], [6.264, 7.013, 12.858], [8.037, 6.62, 9.498], [10.115, 0.493, 10.728], [6.477, 1.127, 7.92], [5.691, 0.291, 9.05], [1.206, 3.283, 12.765], [6.711, 10.06, 10.042], [9.292, 6.288, 11.788], [6.797, 8.0, 7.309], [0.519, 3.424, 9.243], [1.538, 8.068, 5.721], [9.853, 0.628, 7.989], [2.889, 5.972, 6.05], [6.051, 10.086, 5.868], [8.779, 8.739, 16.866], [1.167, 1.906, 9.283], [4.785, 4.361, 5.145], [6.305, 2.626, 11.666], [1.635, 4.2, 10.192], [4.981, 2.627, 10.787], [0.34, 0.542, 9.309], [9.567, 6.902, 5.501], [9.261, 2.06, 17.881], [7.592, 9.362, 11.18], [9.37, 7.144, 10.44], [9.976, 4.324, 5.469], [4.895, 9.647, 8.189], [7.15, 6.618, 8.102], [6.222, 2.207, 5.308], [1.889, 10.002, 18.388], [9.563, 3.66, 9.873], [7.487, 4.775, 5.036], [0.604, 3.731, 7.593], [3.409, 4.463, 6.028], [5.507, 8.925, 6.871], [6.265, 3.812, 5.594], [6.626, 6.062, 15.464], [6.656, 8.341, 11.98], [0.049, 7.833, 7.891], [0.017, 9.103, 12.701], [2.859, 7.511, 6.489], [9.676, 8.39, 15.644], [9.984, 9.557, 5.89], [8.192, 10.393, 12.276], [9.77, 0.587, 6.382], [8.861, 3.619, 21.95], [1.868, 8.87, 21.957], [7.111, 10.284, 22.435], [3.611, 1.224, 23.964], [8.752, 4.598, 18.389], [0.23, 0.75, 18.681], [3.569, 0.775, 18.695], [5.363, 2.371, 23.538], [3.803, 7.63, 19.666], [3.657, 4.724, 20.251], [3.616, 8.915, 23.915], [1.89, 3.353, 19.917], [1.71, 7.17, 18.198], [1.864, 6.148, 22.147], [7.114, 6.475, 23.96], [0.005, 7.457, 19.998], [7.112, 5.034, 22.434], [1.863, 3.62, 21.953], [5.629, 4.909, 14.906], [5.366, 3.617, 21.951], [3.612, 10.283, 22.439], [7.41, 9.542, 16.675], [8.862, 8.868, 21.954], [7.18, 5.938, 18.325], [0.114, 6.474, 23.962], [5.361, 0.897, 22.15], [7.113, 1.225, 23.96], [5.152, 10.057, 18.281], [0.179, 5.89, 18.452], [3.712, 2.379, 15.63], [8.862, 2.372, 23.535], [3.614, 3.666, 23.909], [5.531, 4.652, 18.194], [1.865, 7.619, 23.54], [1.863, 0.898, 22.149], [0.112, 1.226, 23.962], [3.615, 6.473, 23.96], [5.024, 2.16, 18.069], [0.118, 2.177, 20.111], [3.596, 2.189, 20.137], [0.113, 10.285, 22.438], [3.613, 5.034, 22.434], [8.854, 8.617, 19.845], [0.117, 4.746, 20.244], [5.386, 3.384, 19.832], [5.116, 3.471, 16.32], [7.082, 4.766, 20.284], [1.849, 2.0, 18.132], [6.942, 7.478, 19.632], [5.364, 7.62, 23.536], [1.863, 2.371, 23.538], [0.112, 8.916, 23.913], [5.411, 8.855, 19.857], [3.603, 10.052, 20.347], [0.02, 4.86, 16.684], [8.863, 0.895, 22.147], [1.868, 8.504, 19.763], [5.361, 8.868, 21.951], [8.964, 3.565, 16.402], [7.215, 9.963, 20.248], [5.364, 6.146, 22.145], [1.841, 4.587, 18.372], [7.11, 8.917, 23.91], [7.055, 2.565, 16.272], [7.113, 3.668, 23.912], [7.133, 2.227, 19.723], [0.11, 3.667, 23.909], [0.113, 5.035, 22.435], [8.864, 7.62, 23.538], [8.864, 6.147, 22.148], [0.072, 10.006, 20.314], [8.827, 3.279, 19.897], [7.845, 5.278, 16.216], [6.021, 6.81, 16.805], [1.839, 3.479, 16.328], [3.586, 5.955, 18.261], [3.486, 4.91, 16.319], [7.014, 0.87, 17.844], [0.546, 7.274, 10.122], [10.166, 7.315, 13.804], [7.246, 6.944, 14.235], [9.034, 3.609, 13.249], [7.998, 4.241, 11.441], [4.064, 6.903, 10.525], [6.031, 0.753, 13.792], [8.825, 7.355, 17.939], [9.391, 9.748, 18.125], [3.405, 5.924, 14.172], [1.444, 6.514, 14.442], [10.496, 2.778, 15.191]]}, "structure_after_r2SCAN": {"cell_angstrom": [10.5, 10.5, 29.0], "elements": "O O O O O O Si O Si Si Si O O O O O Si Si Si O O O O O O Si Si Si O O O Si O O O O Si O O O O Si O O O O Si Si O O Si Si O O Si O O O O O Si Si Si Si O O O Si O O O Si O O Hf O O Hf Hf Hf O O O Hf O O O O Hf O O O Hf O O Hf O O O O Hf O Hf O O Hf O O O O O O Hf Hf Hf O Hf Hf O O O Hf Hf O Hf O O O Hf O Hf O O O O O O O O Hf Hf O O Hf O O Dy Dy O Dy O Dy O O Dy Rb Rb O O Dy O O", "tags": "010001100100101110101101100111011110100001101111011100001100000110101010222211121121122122122121222111221222211122111111122211121211212121222211111111111111111111", "positions_angstrom": [[2.609, 7.785, 8.073], [4.971, 7.528, 13.261], [5.663, 5.964, 8.29], [4.306, 8.141, 6.125], [8.296, 1.01, 5.962], [9.056, 8.669, 10.418], [9.91, 10.574, 12.154], [8.242, 5.737, 7.285], [5.286, 4.387, 8.224], [10.556, 2.838, 13.523], [10.488, 8.053, 6.239], [6.395, 3.799, 7.214], [3.645, 2.8, 11.518], [2.153, 3.563, 5.505], [5.314, 3.804, 9.695], [1.319, 9.725, 9.243], [2.447, 3.919, 11.56], [8.825, 5.439, 5.799], [1.214, 8.152, 8.907], [3.838, 4.085, 7.562], [4.894, 1.182, 10.037], [3.117, 5.262, 12.071], [0.274, 1.742, 5.795], [10.138, 1.39, 13.046], [6.544, 5.711, 11.914], [6.728, 1.001, 6.292], [0.624, 3.317, 6.039], [6.415, 7.089, 12.688], [8.063, 6.629, 9.486], [10.016, 0.582, 10.623], [6.477, 1.127, 7.92], [5.752, 0.267, 9.049], [1.339, 3.412, 12.713], [6.926, 10.07, 9.877], [9.36, 6.301, 11.771], [6.797, 8.0, 7.309], [0.574, 3.424, 9.238], [1.538, 8.068, 5.721], [9.853, 0.628, 7.989], [2.889, 5.972, 6.05], [6.051, 10.086, 5.868], [9.012, 8.994, 16.542], [1.21, 1.897, 9.26], [4.785, 4.361, 5.145], [6.441, 2.696, 11.708], [1.751, 4.188, 10.112], [5.113, 2.624, 10.827], [0.352, 0.55, 9.27], [9.567, 6.902, 5.501], [9.54, 2.32, 17.624], [7.742, 9.358, 11.037], [9.432, 7.092, 10.379], [9.976, 4.324, 5.469], [4.895, 9.647, 8.189], [7.15, 6.618, 8.102], [6.222, 2.207, 5.308], [2.178, 10.212, 18.051], [9.667, 3.696, 9.977], [7.487, 4.775, 5.036], [0.604, 3.731, 7.593], [3.409, 4.463, 6.028], [5.507, 8.925, 6.871], [6.265, 3.812, 5.594], [6.849, 6.275, 15.251], [6.721, 8.319, 11.678], [0.049, 7.833, 7.891], [0.294, 9.337, 12.567], [2.859, 7.511, 6.489], [9.952, 8.644, 15.354], [9.984, 9.557, 5.89], [8.274, 10.278, 12.263], [9.77, 0.587, 6.382], [9.175, 3.811, 21.604], [2.182, 9.062, 21.611], [7.425, 10.476, 22.089], [3.925, 1.416, 23.618], [9.098, 4.883, 18.085], [0.512, 0.978, 18.357], [3.882, 0.972, 18.346], [5.677, 2.563, 23.192], [4.104, 7.84, 19.315], [3.962, 4.929, 19.9], [3.93, 9.107, 23.569], [2.208, 3.557, 19.584], [2.034, 7.367, 17.846], [2.178, 6.34, 21.801], [7.428, 6.667, 23.614], [0.292, 7.658, 19.599], [7.427, 5.226, 22.088], [2.178, 3.812, 21.607], [5.925, 5.088, 14.658], [5.68, 3.809, 21.605], [3.926, 10.475, 22.093], [7.648, 9.783, 16.29], [9.177, 9.06, 21.608], [7.471, 6.134, 18.055], [0.428, 6.667, 23.616], [5.675, 1.089, 21.804], [7.427, 1.417, 23.614], [5.459, 10.256, 17.931], [0.502, 6.067, 18.084], [4.014, 2.425, 15.486], [9.176, 2.564, 23.189], [3.928, 3.858, 23.563], [5.845, 4.81, 17.867], [2.179, 7.811, 23.194], [2.177, 1.09, 21.803], [0.426, 1.418, 23.616], [3.929, 6.665, 23.614], [5.383, 2.337, 17.791], [0.438, 2.374, 19.811], [3.908, 2.384, 19.803], [0.427, 10.477, 22.092], [3.927, 5.226, 22.088], [9.143, 8.831, 19.497], [0.451, 4.948, 19.904], [5.704, 3.562, 19.508], [5.436, 3.598, 16.027], [7.384, 4.981, 19.944], [2.151, 2.206, 17.853], [7.235, 7.687, 19.348], [5.678, 7.812, 23.19], [2.177, 2.563, 23.192], [0.426, 9.108, 23.567], [5.705, 9.054, 19.511], [3.917, 10.262, 19.998], [0.318, 5.038, 16.296], [9.177, 1.087, 21.801], [2.163, 8.703, 19.393], [5.675, 9.061, 21.605], [9.231, 3.786, 15.974], [7.515, 10.182, 19.891], [5.678, 6.338, 21.799], [2.145, 4.789, 18.023], [7.424, 9.109, 23.564], [7.367, 2.768, 16.012], [7.427, 3.86, 23.566], [7.454, 2.448, 19.443], [0.424, 3.859, 23.563], [0.427, 5.227, 22.089], [9.178, 7.812, 23.192], [9.178, 6.339, 21.802], [0.364, 10.203, 19.961], [9.161, 3.495, 19.532], [8.105, 5.54, 15.973], [6.197, 7.01, 16.575], [2.15, 3.582, 16.076], [3.918, 6.147, 17.916], [3.782, 5.021, 16.003], [7.357, 1.086, 17.572], [0.612, 7.19, 10.089], [10.433, 7.502, 13.598], [7.428, 7.186, 14.023], [9.25, 3.834, 13.637], [8.124, 4.25, 11.586], [4.119, 7.183, 10.44], [5.916, -0.026, 13.961], [9.033, 7.635, 17.6], [9.61, 10.023, 17.785], [3.617, 6.052, 13.962], [1.739, 6.813, 14.228], [10.857, 2.674, 15.129]]}, "notes_on_the_results": {"known_limit": "Where our DFT code holds a lanthanide's 4f shell in the core, it uses pslibrary's PAW files with an added f projector. That projector was set by agreement with VASP, so a repeat in VASP isn't wholly independent. "}, "run_times": ["melt and quench of 2 cells with the learned potential PET-MAD, 64 runs (162 atoms): 2,013 to 7,165 s each on 4 vCPUs (AMD EPYC, Intel Xeon).", "r²SCAN relaxation in our DFT code, 127 runs (162 atoms): 134 to 1,082 s each on 16 vCPUs (AMD EPYC, Intel Xeon).", "HSE06 single point in our DFT code, 4 runs (162 atoms): 441 to 840 s each on 16 vCPUs (AMD EPYC, Intel Xeon)."]}